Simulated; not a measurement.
{"formula": "Gd2Tl", "space_group": "P6_3/mmc", "property": "optical response and colour of a metal", "method": {"name": "r²SCAN", "program": "dft", "known_error": "In our tests on 21 metals, its reflectance near 633 nm missed the measured one by 4 percentage points in the median, but by 19 to 28 in copper, TiN and AuAl₂, and in an earlier test by 38 in VN."}, "notes": ["The spectrum is that of independent particles, without local fields or spin–orbit coupling. The free electrons' damping isn't calculated, but taken as 0.1 eV. The transitions between bands are smeared by 0.1 eV, and their lifetimes, which would smooth peaks and dips, are left out.", "A reflectance is a flat surface's at normal incidence, and the colour is that of its mirror reflection in daylight. They and ε are means over polarisations. The film is free-standing and has that mean ε, and the sunlight is AM1.5G. The sphere is far smaller than the wavelength, and a value for a range is a mean over photon energy. The dip is the lowest clear local minimum from 390 to 750 nm, and its place is only rough.", "The lowest plasmon is taken as the first energy at which ε₁ rises through zero with an ε₂ under 2, or under 5 if that zero is sharp. The strongest peak of energy loss can lie far higher. Over 8 eV ε₁ often grazes zero, so the plasmon can be many eV wide, and another zero could have counted. Its energy hasn't been tested against measurement.", "The remaining notes are on the crystal's structure and ground state.", "r²SCAN can choose the wrong magnetic order in a metal."], "caution": "Some of these results are doubtful; see the notes after them.", "structure": {"cell": {"a": 5.457, "c": 6.757}, "sites": [["Gd", "2a", 0, 0, 0], ["Gd", "2c", "1/3", "2/3", 0.25], ["Tl", "2d", "1/3", "2/3", 0.75]], "relaxed_in": "r²SCAN", "starting_structure": "a measured one from the Crystallography Open Database"}, "values": {"unscreened_plasma_energy_of_free_electrons_eV": 2.05, "polarisation_of_plasmon_and_onset": "along c", "lowest_plasmon_eV": 10.96, "interband_onset_eV": null, "reflectance_percent": {"450 nm": 41, "550 nm": 47, "633 nm": 51, "650 nm": 51}, "permittivity_at_633_nm": {"ε1": 0.02, "ε2": 17}, "dip_in_reflectance": {"wavelength_nm": 430, "reflectance_percent": 40}, "interband_ε2": {"0.5 eV": 34, "0.75 eV": 29, "1 eV": 32, "1.25 eV": 25, "1.5 eV": 23, "2 eV": 16, "3 eV": 11, "5 eV": 7.5}, "colour_CIELAB": {"L*": 74, "a*": 0, "b*": 7, "C*": 7}, "sunlight_absorbed_by_an_opaque_piece_percent": 49, "daylight_through_a_10_nm_film_percent": 31, "width_of_hyperbolic_range_eV": null, "absorption_of_a_small_sphere_in_water_um2_per_um3": {"400 to 700 nm": 18, "700 to 1350 nm": 5.6}, "mean_interband_ε2_from_800_to_2500_nm": 28}, "ground_state": {"method": "r²SCAN", "program": "dft", "energy_above_hull_meV_per_atom": 0, "magnetic_order": "antiferromagnetic"}, "notes_on_the_results": {"notes": ["The DFT code found the electrons' ground state again for the spectrum, with its own PAW datasets, at the structure that an earlier build had relaxed. The spectrum's ε₁ includes, at each photon energy, the part from the empty bands above those that are summed, and from the atoms' cores where their datasets allow that.", "The free electrons' plasma energy is 2.05 eV (1.9 across c and 2.4 along c). The plasmon is given for light polarised along c, where the crystal conducts best. That polarisation's ε₁ first rises through zero at 1.42 eV, but with an ε₂ of 17 that is too damped to count as a plasmon. The lowest zero that is sharp, or has little loss, is the plasmon at 10.96 eV.", "For light polarised along c, the ε₂ of the transitions between bands is already over 1 at 0.3 eV, the lowest energy that is looked at, so no onset is given. A clear window, in which it stays under 1 just above the plasmon, is looked for only where the plasmon lies under 5 eV.", "At 633 nm, by axis, ε is −0.47 + 18i across c and 0.99 + 14i along c. Depending on the polarisation, the reflectance runs from 47 to 54%, a contrast of 7 points.", "The absorption of a small sphere of it in water has no strong, clear peak between 0.5 and 5 eV, but rises to 70 μm² per μm³ by 5 eV. The sphere's plasmon needs ε₁ near −3.5 and a small ε₂.", "From 0.3 eV, the lowest energy that is looked at, to 1.42 eV, ε₁ is negative for one polarisation and positive for another, and that is the widest of several such stretches. But to count as hyperbolic it has to be larger in size than ε₂ in both, and no such range is 0.05 eV wide. Within that stretch it comes nearest at 0.34 eV, where ε is 2.2 + 42i across c and −46 + 89i along c.", "These are the figures of the magnetic order that is given, and can change much with that order. The plasma energy and colour can be far off if the moments are false. Its magnetic order, with its orbitals, has less symmetry than the structure, and so adds to any difference between polarisations. Domains, or warmth, would average that part out. r²SCAN misplaces the f levels of Gd, so the transitions from or to them are unreliable.", "The order of its spins splits polarisations that the structure makes alike, so its contrast between polarisations and any hyperbolic range may owe something to that order, and aren't given as values.", "ε₁ only grazes zero at the plasmon of 10.96 eV, so a small change in ε₁ would remove that crossing. At energies just above the plasmon it stays under 0.02, and it turns negative again at 11.12 eV. Its widest positive stretch after that is from 12.41 eV to the spectrum's end, at 24.00 eV.", "The remaining notes are on the crystal's structure and ground state.", "In its magnetic order, a distortion strains the crystal by up to 1.0% and shifts atoms by up to 0.04 Å, which is averaged out in the structure that is given."]}, "run_times": {"this_property": ["r²SCAN single point with independent-particle optics (12 atoms, 400 k-points, 193 empty bands, k·p interpolation between the k-points, spin-polarised): 6.1 min on 16 vCPUs (Intel Xeon)."]}}